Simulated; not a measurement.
{"formula": "Gd2H2Br3Cl", "space_group": "P3m1", "property": "band gap", "method": {"name": "HSE06, without phonons or spin–orbit coupling", "program": "dft", "known_error": "In our tests on ten ionic halides to which it gave 4 to 6 eV, HSE06 was 1.1 to 2.6 eV narrower than the measured band gap."}, "notes": ["Whether the gap is direct is judged in the zone of the magnetic cell, which is twice as large as the crystal's primitive cell and folds its bands.", "HSE06 with spin–orbit coupling isn't set up here for magnets.", "The remaining notes are on the crystal's structure and ground state.", "r²SCAN+rVV10 can choose the wrong magnetic order, or give one to a crystal that really has none."], "structure": {"cell": {"a": 3.843, "c": 13.713}, "sites": [["Gd", "1a", 0, 0, 0], ["Gd", "1a", 0, 0, 0.4882], ["H", "1b", "1/3", "2/3", 0.4896], ["H", "1c", "2/3", "1/3", -0.0001], ["Br", "1b", "1/3", "2/3", 0.1403], ["Br", "1b", "1/3", "2/3", 0.8596], ["Br", "1c", "2/3", "1/3", 0.6292], ["Cl", "1c", "2/3", "1/3", 0.3622]], "relaxed_in": "r²SCAN+rVV10", "starting_structure": "a calculated one from the Open Quantum Materials Database"}, "values": {"band_gap_eV": 4.77, "gap_type": "direct", "least_direct_gap_eV": 4.77, "band_gap_with_spin_orbit_eV": null}, "ground_state": {"method": "r²SCAN+rVV10", "program": "dft", "energy_above_hull_meV_per_atom": 0, "band_gap_eV": 3.32, "magnetic_order": "antiferromagnetic"}, "run_times": {"this_property": ["HSE06 single point with band energies (16 atoms, 18 k-points, bands at 6 k-points, spin-polarised): 63 s on 16 vCPUs (Intel Xeon)."]}}